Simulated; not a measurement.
{"material": "amorphous Si₇₃Ba₂₁Y₆ oxynitride with 60% N", "family": "silicate glasses and oxynitrides", "design": {"base": "Si", "second": "Ba", "second_percent": 21, "third": "Y", "third_percent": 6, "fourth": null, "fourth_percent": 0, "nitrogen": 60}, "nominal_atomic_percent": {"Ba": 8.92, "N": 34.51, "O": 23.01, "Si": 31.01, "Y": 2.55}, "method": "The learned potential PET-MAD-S 1.6 cooled 6 melts of about 100 atoms (starting temperature 3900 to 4300 K) at 85 to 94 K/ps, with its pressure corrected to DFT's, to 45% of their starting temperature, and then to 300 K in a few ps. r²SCAN+rVV10 then relaxed each glass's atoms and volume at 0 K. Springs kept the hot anions from pairing. So fast a quench leaves more disorder than a real glass has, and the composition may really crystallise or unmix. VASP then calculated the cells in r²SCAN+rVV10 at one k-point, without spin. A learned potential proposes how the ions follow a strain or a field, and directions in which it slides are pinned. That can leave one cell's modulus a fifth too high. The moduli are Voigt's averages, an upper bound. Neighbours are counted within 1.32 times the cation's usual distance to its three nearest anions, and their means are over the cations. The mean bond length averages each kind of bond's median. The formation energy is from the elements' crystals and molecules, with no correction. The electrons' responses are plain r²SCAN's. The spectrum is of independent electrons on a finer mesh, with the empty bands raised by HSE06's shift. Tauc's line is fitted where α is 30,000 to 200,000 per cm, and no gap is given where it ends well below the cells' lowest transitions. The index is at 633 nm, from ε∞ in a finite field, with that spectrum's dispersion.", "check_against_measurements": {"summary": "Against measurements on dense films and bulk glasses of oxides and oxynitrides, this method's mean error, and its root-mean-square error in a change, were: density 1% low and 5% (45 cases); Young's modulus 18% low and 21% (29 cases); index 1% high and 3% (34 cases); dielectric constant κ 3% low and 37% (76 cases); Tauc gap 13% low and 23% (31 cases, and 1 with no value). Over amorphous materials of all sorts, they were 1% high and 2% for 50 bond lengths, and 1% high and 13% for 53 coordination numbers. No formation energy or thermal conductivity was compared.", "properties": {"density": {"bar": "met", "least_change_taken_as_resolved": "12%"}, "Young's modulus": {"bar": "missed, with an error in a change of 21% (23% among films), against a bar of 11% and 64% for predicting no change", "least_change_taken_as_resolved": "26%"}, "refractive index": {"bar": "missed, with an error in a change of 4.1% among films, against a bar of 3.5% and 19% for predicting no change", "least_change_taken_as_resolved": "7%"}, "dielectric constant κ": {"bar": "missed, with an error in a change of 37% (45% among films), against a bar of 15% and 90% for predicting no change", "least_change_taken_as_resolved": "45%"}, "Tauc gap": {"bar": "missed, with an error in a change of 23%, against a bar of 9% and 39% for predicting no change", "least_change_taken_as_resolved": "26%"}, "mean bond length": {"bar": "missed, with an error in a change of 2.7% among films, against a bar of 2% and 22% for predicting no change", "least_change_taken_as_resolved": "4%"}, "mean coordination number": {"bar": "missed, with an error in a change of 13% (15% among films), against a bar of 10% and 69% for predicting no change", "least_change_taken_as_resolved": "17%"}}}, "density_g_per_cm3": {"mean": 3.76, "standard_error": 0.06, "cells": 6}, "youngs_modulus_gpa": {"mean": 110.52, "standard_error": 6.049, "cells": 6}, "refractive_index": {"mean": 1.883, "standard_error": 0.016, "cells": 4}, "static_dielectric_constant": {"mean": 10.057, "standard_error": 0.26, "cells": 4}, "tauc_gap_ev": {"mean": 4.416, "standard_error": 0.026, "cells": 4}, "mean_coordination": {"mean": 4.843, "standard_error": 0.054, "cells": 6}, "mean_bond_length_angstrom": {"mean": 2.138, "standard_error": 0.011, "cells": 6}, "formation_energy_ev_per_atom": {"mean": -1.946, "standard_error": 0.006, "cells": 6}, "neighbours": {"Ba": {"N": {"number": 3.685, "median_distance_angstrom": 2.951}, "O": {"number": 3.648, "median_distance_angstrom": 2.785}}, "N": {"Ba": {"number": 0.961, "median_distance_angstrom": 2.951}, "Si": {"number": 2.488, "median_distance_angstrom": 1.729}, "Y": {"number": 0.266, "median_distance_angstrom": 2.462}}, "O": {"Ba": {"number": 1.428, "median_distance_angstrom": 2.785}, "Si": {"number": 1.623, "median_distance_angstrom": 1.658}, "Y": {"number": 0.326, "median_distance_angstrom": 2.372}}, "Si": {"N": {"number": 2.769, "median_distance_angstrom": 1.729}, "O": {"number": 1.204, "median_distance_angstrom": 1.658}}, "Y": {"N": {"number": 3.667, "median_distance_angstrom": 2.462}, "O": {"number": 3.0, "median_distance_angstrom": 2.372}}}, "spectrum": {"note": "Near and below the gap it includes the defect states that so fast a quench leaves.", "photon_energy_ev": [3.4, 3.9, 4.4, 4.9, 5.4, 5.9, 6.4, 6.9, 7.4], "epsilon_2": [0.001, 0.015, 0.07, 0.207, 0.484, 0.972, 1.45, 2.026, 2.478]}, "notes_on_the_results": {"remarks": ["HSE06's highest filled and lowest empty levels at Γ, which may be a defect's, lie 4.10, 3.79, 3.35, 3.39 eV apart in the cells. It puts the six levels on each side of the gap 0.90 eV further apart, on average, than r²SCAN does.", "Tauc's line is fitted to the cells' mean r²SCAN spectrum of independent electrons, raised by that much, where α is 30,000 to 200,000 cm⁻¹. α first reaches 10,000 cm⁻¹ at 4.50 eV and 100,000 cm⁻¹ at 5.75 eV.", "The cells' own indices are 1.888, 1.917, 1.884, 1.840, and those cells' mean density is 3.720 g/cm³."]}, "run_times": ["melt and quench on the learned potential PET-MAD-S 1.6, 6 runs (99 to 101 atoms): 3,997 to 6,481 s each on 4 vCPUs (AMD EPYC, Intel Xeon).", "r²SCAN+rVV10 relaxation in VASP, 6 runs (99 to 101 atoms): 235 to 421 s each on 16 vCPUs (AMD EPYC, Intel Xeon).", "r²SCAN response to a field in VASP, 4 runs (99 to 101 atoms): 773 to 2,256 s each on 16 vCPUs (AMD EPYC, Intel Xeon).", "r²SCAN+rVV10 force constants in VASP, 4 runs (99 to 101 atoms): 433 to 905 s each on 16 vCPUs (AMD EPYC, Intel Xeon).", "r²SCAN+rVV10 elastic constants in VASP, 6 runs (99 to 101 atoms): 647 to 1,151 s each on 16 vCPUs (AMD EPYC, Intel Xeon).", "HSE06 levels in VASP, 4 runs (99 to 101 atoms): 155 to 219 s each on 16 vCPUs (AMD EPYC, Intel Xeon).", "r²SCAN optical spectrum in VASP, 4 runs (99 to 101 atoms): 502 to 793 s each on 16 vCPUs (AMD EPYC, Intel Xeon)."]}